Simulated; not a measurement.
{"material": "Ir on ZnSe(001)", "family": "semiconductors under one contact", "design": {"semiconductor": "ZnSe", "face": "(001)", "contact": "Ir"}, "name": "Ir on ZnSe(001)", "semiconductor": "ZnSe", "semiconductor_face": "(001)", "contact": "Ir", "contact_structure": "fcc", "contact_space_group": "Fm-3m", "spin": "none, so any magnetic order is left out", "terminating_element": null, "segregated_element": null, "method": "Periodic cells of alternating semiconductor and contact, each with two interfaces and its own orientation of the contact, which takes the strain. The learned potential PET-MAD chose each cell's endings and arrangement. Our DFT code then relaxed all but the semiconductor's middle in r²SCAN (PAW, 480 eV). A barrier joins r²SCAN's Fermi level to the bulk's HSE06 band edges through the electrostatic potential in that middle, with spin–orbit coupling in the valence edge. It and the interface energy are means of the cell's two interfaces. The interface energy is against the bulk semiconductor and the strained contact, whose strain energy is the learned potential's, at the chemical potentials given, and against the pure element for any added atoms. A relaxation has settled once its forces are under 0.12 eV/Å and the next step promises under 0.03 eV, or once they are under 0.35 eV/Å and two steps have gained under 0.03 eV.", "check_against_measurements": {"summary": "The calculated electron barriers were compared with 84 published values, for cleanly laid metals and a few silicides on 16 semiconductors, and their difference between two semiconductors under one contact was 0.42 eV off (root mean square), or 0.38 eV without two partly finished cases. Diamond, SiC, GaN and ZnO were then set aside, as their barriers had been 0.6 to 1.2 eV off in separate checks of changing the contact, and on the other eleven it was 0.30 eV off, against 0.58 eV for predicting none, with barriers that were 0.16 eV too low on average, and nearly 0.4 eV on ZnS, ZnTe and CdTe. The difference between two contacts on one III–V crystal was worse than predicting none, and so was that between two nitrides or other such compounds on Si or Ge. On Ge, counting a later comparison, six of the seven contacts that were calculated under 0.35 eV measure 0.49 to 0.60. The ordered alloys, InAs, GaSb, AlSb, AlP, BP, BAs, BeTe, CdSe, the polar faces of CdS, compound contacts on any of these but Si and Ge, hole barriers, interface energies and the effect of changing the face are unchecked.", "properties": {"electron barrier": {"bar": "missed, with an error in a change of 0.42 eV, against a bar of 0.40 and 1.50 for predicting no change, once two partly finished cases are counted", "least_change_taken_as_resolved": "0.45 eV"}}, "failed": {"a barrier's change between two contacts on one III–V crystal": "an error in a change of 0.22 eV, against a bar of 0.40 and 0.17 for predicting no change", "a barrier's change between two nitrides or other such compounds on Si or Ge": "an error in a change of 0.36 eV, against a bar of 0.40 and 0.26 for predicting no change"}}, "notes": ["every interface is clean and at 0 K; the search lets the outer 3 to 4 Å of each crystal mix, which for a reactive metal can take up most or all of the contact, as that may be only 11 Å thick", "the search is short and can miss the lowest arrangement, and the barriers have no image lowering or band bending", "the k-mesh is shifted to leave out the zone's centre, so states at a band's very edge aren't sampled; a negative barrier means that the Fermi level lies in the band, and its size is rough", "VASP supplied the band edges' small steps from the k-mesh to the true extrema, and the spin–orbit shift"], "caution": "Some of these results are doubtful; see the notes after them.", "electron_barrier_eV": 1.57, "hole_barrier_eV": 0.72, "hse06_band_gap_eV": 2.29, "interface_energy_J_per_m2": 1.86, "values_are": "means over the cells", "cells_without_a_result": 0, "barrier_standard_error_eV": 0.21, "barrier_standard_error_is": "from the difference between a cell's two interfaces", "chemical_potentials_against_the_elements_eV": {"Zn": -0.85, "Se": -0.85, "Ir": 0.0}, "cells": [{"contact_face": "(111)", "contact_strains_percent": [2.1, -1.7], "area_angstrom2": 96.3, "formula": "Ir90Se46Zn48", "electron_barrier_eV": 1.28, "hole_barrier_eV": 1.01, "interface_energy_J_per_m2": 1.77, "rough_electron_barriers_at_the_semiconductors_upper_and_lower_faces_from_the_field_in_its_middle_eV": [1.33, 1.22], "k_mesh": [4, 2, 1], "largest_force_eV_per_angstrom": 0.095, "relaxation_settled": true, "thickest_mixed_layer_angstrom": 0.0, "contact_atoms": 90, "contact_atoms_over_3.6_angstrom_from_the_semiconductors": 60, "structure_from_the_learned_potential": {"lattice_angstrom": [[-8.015, 0.0, 0.0], [-4.007, -12.022, 0.0], [-1.791, 4.037, 35.517]], "species": ["Ir", "Ir", "Ir", "Ir", "Ir", "Ir", "Ir", "Ir", "Ir", "Ir", "Ir", "Ir", "Ir", "Ir", "Ir", "Ir", "Ir", "Ir", "Ir", "Ir", "Ir", "Ir", "Ir", "Ir", "Ir", "Ir", "Ir", "Ir", "Ir", "Ir", "Se", "Se", "Zn", "Zn", "Zn", "Zn", "Zn", "Zn", "Se", "Se", "Se", "Se", "Se", "Se", "Zn", "Zn", "Zn", "Zn", "Zn", "Zn", "Se", "Se", "Se", "Se", "Se", "Se", "Zn", "Zn", "Zn", "Zn", "Zn", "Zn", "Se", "Se", "Se", "Se", "Se", "Se", "Zn", "Zn", "Zn", "Zn", "Zn", "Zn", "Se", "Se", "Se", "Se", "Se", "Se", "Zn", "Zn", "Zn", "Zn", "Zn", "Zn", "Se", "Se", "Se", "Se", "Se", "Se", "Zn", "Zn", "Zn", "Zn", "Zn", "Zn", "Se", "Se", "Se", "Se", "Se", "Se", "Zn", "Zn", "Zn", "Zn", "Zn", "Zn", "Se", "Se", "Se", "Se", "Se", "Se", "Zn", "Zn", "Zn", "Zn", "Zn", "Zn", "Se", "Se", "Ir", "Ir", "Ir", "Ir", "Ir", "Ir", "Ir", "Ir", "Ir", "Ir", "Ir", "Ir", "Ir", "Ir", "Ir", "Ir", "Ir", "Ir", "Ir", "Ir", "Ir", "Ir", "Ir", "Ir", "Ir", "Ir", "Ir", "Ir", "Ir", "Ir", "Ir", "Ir", "Ir", "Ir", "Ir", "Ir", "Ir", "Ir", "Ir", "Ir", "Ir", "Ir", "Ir", "Ir", "Ir", "Ir", "Ir", "Ir", "Ir", "Ir", "Ir", "Ir", "Ir", "Ir", "Ir", "Ir", "Ir", "Ir", "Ir", "Ir"], "cartesian_positions_angstrom": [[-9.358, -10.913, -14.436], [-6.677, -10.914, -14.433], [-4.008, -10.906, -14.425], [-4.011, -6.098, -14.434], [-4.01, -1.283, -14.454], [-9.352, -6.104, -14.41], [-6.684, -6.107, -14.411], [-5.341, -3.697, -14.418], [-2.678, -3.697, -14.416], [-8.017, -3.661, -14.411], [-1.327, -1.293, -14.43], [-6.694, -1.292, -14.425], [-8.018, -8.466, -14.405], [-5.331, -8.519, -14.414], [-10.702, -8.518, -14.41], [-2.696, -6.92, -12.249], [-5.32, -6.919, -12.254], [-8.015, -11.742, -12.261], [-9.34, -4.526, -12.244], [-6.69, -4.524, -12.244], [-10.698, -11.736, -12.24], [-5.332, -11.739, -12.245], [-2.653, -2.065, -12.243], [-5.364, -2.065, -12.245], [-6.666, -9.291, -12.222], [-9.366, -9.288, -12.22], [-4.008, -4.571, -12.166], [-4.009, -9.34, -12.13], [-8.016, -6.879, -12.13], [-8.016, -2.112, -12.128], [-4.007, -2.873, -10.423], [-8.014, -10.217, -10.394], [-6.368, -6.007, -10.052], [-9.649, -6.006, -10.054], [-5.358, -9.896, -9.975], [-10.676, -9.895, -9.973], [-1.365, -1.992, -9.944], [-6.654, -1.987, -9.946], [-10.141, -11.995, -8.566], [-5.886, -11.997, -8.565], [-10.064, -7.941, -8.51], [-5.967, -7.943, -8.51], [-6.145, -4.054, -8.485], [-1.866, -4.056, -8.482], [-4.006, -0.012, -7.211], [-4.006, -4.004, -7.169], [-8.015, -8.08, -7.135], [-4.008, -7.904, -7.048], [-8.014, 0.016, -7.013], [-8.012, -4.077, -6.946], [-8.014, -6.103, -5.635], [-8.014, -2.008, -5.635], [-4.008, -5.937, -5.645], [-4.007, -1.995, -5.738], [-8.015, -10.068, -5.712], [-4.007, -9.964, -5.665], [-6.011, -10.018, -4.25], [-6.011, -6.011, -4.25], [-10.018, -10.018, -4.25], [-2.004, -6.011, -4.25], [-2.004, -2.004, -4.25], [-6.011, -2.004, -4.25], [-6.011, -8.014, -2.834], [-6.011, -4.007, -2.834], [-10.018, -8.014, -2.834], [-2.004, -4.007, -2.834], [-2.004, 0.0, -2.834], [-6.011, 0.0, -2.834], [0.0, 0.0, -1.417], [-4.007, -8.014, -1.417], [-4.007, 0.0, -1.417], [-8.014, -8.014, -1.417], [-8.014, -4.007, -1.417], [-4.007, -4.007, -1.417], [-4.007, -10.018, 0.0], [-4.007, -6.011, 0.0], [-8.014, -10.018, 0.0], [-8.014, -6.011, 0.0], [-8.014, -2.004, 0.0], [-4.007, -2.004, 0.0], [-6.011, -2.004, 1.417], [-10.018, -10.018, 1.417], [-2.004, -2.004, 1.417], [-6.011, -10.018, 1.417], [-6.011, -6.011, 1.417], [-2.004, -6.011, 1.417], [-6.011, 0.0, 2.834], [-10.018, -8.014, 2.834], [-2.004, 0.0, 2.834], [-6.011, -8.014, 2.834], [-6.011, -4.007, 2.834], [-2.004, -4.007, 2.834], [-4.007, -4.007, 4.25], [-4.007, 0.0, 4.25], [-8.014, -4.007, 4.25], [0.0, 0.0, 4.25], [-4.007, -8.014, 4.25], [-8.014, -8.014, 4.25], [-3.985, -2.017, 5.696], [-8.011, -9.997, 5.672], [-8.015, -2.027, 5.67], [-3.982, -10.006, 5.695], [-4.072, -6.01, 5.624], [-8.056, -6.011, 5.662], [-2.089, -6.007, 7.016], [-6.042, -6.012, 7.059], [-6.021, -9.986, 7.09], [-6.028, -2.047, 7.086], [-1.973, -2.025, 7.14], [-9.986, -9.992, 7.138], [-5.73, -0.059, 8.449], [-5.723, -11.97, 8.46], [-6.061, -7.958, 8.542], [-6.066, -4.068, 8.549], [-10.124, -7.897, 8.546], [-2.107, -4.117, 8.548], [-8.054, -4.721, 9.955], [-8.05, -7.328, 9.957], [-4.138, -7.568, 10.042], [-4.139, -4.461, 10.047], [-3.449, -0.482, 10.05], [-11.434, -11.535, 10.072], [-8.434, -9.972, 10.422], [-8.435, -2.054, 10.456], [-4.454, -6.02, 12.116], [-7.154, -6.023, 12.12], [-9.857, -10.81, 12.202], [-1.843, -1.217, 12.207], [-7.089, -10.842, 12.23], [-7.081, -1.192, 12.243], [-9.81, -6.014, 12.258], [-4.468, -1.249, 12.254], [-4.479, -10.787, 12.264], [-5.77, -3.636, 12.267], [-5.772, -8.42, 12.262], [-8.472, -3.646, 12.275], [-8.47, -8.397, 12.282], [-3.142, -3.627, 12.294], [-3.147, -8.409, 12.298], [-5.808, -6.803, 14.4], [-11.148, -11.64, 14.436], [-5.8, -11.65, 14.443], [-8.463, -6.822, 14.433], [-7.138, -4.438, 14.439], [-3.135, -6.821, 14.435], [-8.473, -11.64, 14.429], [-1.783, -4.428, 14.463], [-3.131, -2.014, 14.458], [-5.812, -2.021, 14.458], [-4.466, -4.431, 14.452], [-7.13, -9.231, 14.459], [-9.805, -9.237, 14.472], [-4.466, -9.228, 14.472], [-8.47, -2.004, 14.482], [-4.463, -2.834, 16.666], [-7.146, -2.836, 16.653], [-5.795, -5.252, 16.635], [-1.8, -2.839, 16.648], [-8.47, -5.221, 16.673], [-7.141, -7.63, 16.626], [-3.14, -5.246, 16.65], [-9.803, -7.633, 16.643], [-8.467, -10.056, 16.65], [-4.462, -7.633, 16.636], [-11.151, -10.047, 16.658], [-5.804, -0.432, 16.639], [-5.797, -10.051, 16.662], [-0.46, -0.435, 16.692], [-3.13, -0.423, 16.646], [-5.802, -3.66, 18.837], [-8.471, -3.645, 18.909], [-7.136, -6.052, 18.901], [-3.13, -3.643, 18.908], [-9.808, -6.048, 18.909], [-8.47, -8.454, 18.874], [-4.468, -6.048, 18.9], [-3.131, -8.453, 18.882], [-9.807, -10.888, 18.87], [-5.802, -8.437, 18.847], [-4.463, -10.852, 18.909], [-7.137, -1.254, 18.904], [-7.142, -10.855, 18.909], [-1.799, -1.242, 18.908], [-4.465, -1.254, 18.901]]}, "structure_relaxed_in_r2scan": {"lattice_angstrom": [[-8.015, 0.0, 0.0], [-4.007, -12.022, 0.0], [-1.802, 4.009, 35.536]], "species": ["Ir", "Ir", "Ir", "Ir", "Ir", "Ir", "Ir", "Ir", "Ir", "Ir", "Ir", "Ir", "Ir", "Ir", "Ir", "Ir", "Ir", "Ir", "Ir", "Ir", "Ir", "Ir", "Ir", "Ir", "Ir", "Ir", "Ir", "Ir", "Ir", "Ir", "Se", "Se", "Zn", "Zn", "Zn", "Zn", "Zn", "Zn", "Se", "Se", "Se", "Se", "Se", "Se", "Zn", "Zn", "Zn", "Zn", "Zn", "Zn", "Se", "Se", "Se", "Se", "Se", "Se", "Zn", "Zn", "Zn", "Zn", "Zn", "Zn", "Se", "Se", "Se", "Se", "Se", "Se", "Zn", "Zn", "Zn", "Zn", "Zn", "Zn", "Se", "Se", "Se", "Se", "Se", "Se", "Zn", "Zn", "Zn", "Zn", "Zn", "Zn", "Se", "Se", "Se", "Se", "Se", "Se", "Zn", "Zn", "Zn", "Zn", "Zn", "Zn", "Se", "Se", "Se", "Se", "Se", "Se", "Zn", "Zn", "Zn", "Zn", "Zn", "Zn", "Se", "Se", "Se", "Se", "Se", "Se", "Zn", "Zn", "Zn", "Zn", "Zn", "Zn", "Se", "Se", "Ir", "Ir", "Ir", "Ir", "Ir", "Ir", "Ir", "Ir", "Ir", "Ir", "Ir", "Ir", "Ir", "Ir", "Ir", "Ir", "Ir", "Ir", "Ir", "Ir", "Ir", "Ir", "Ir", "Ir", "Ir", "Ir", "Ir", "Ir", "Ir", "Ir", "Ir", "Ir", "Ir", "Ir", "Ir", "Ir", "Ir", "Ir", "Ir", "Ir", "Ir", "Ir", "Ir", "Ir", "Ir", "Ir", "Ir", "Ir", "Ir", "Ir", "Ir", "Ir", "Ir", "Ir", "Ir", "Ir", "Ir", "Ir", "Ir", "Ir"], "cartesian_positions_angstrom": [[-9.355, -10.904, -14.454], [-6.662, -10.911, -14.451], [-4.002, -10.903, -14.451], [-4.004, -6.1, -14.434], [-4.004, -1.278, -14.459], [-9.35, -6.101, -14.427], [-6.682, -6.1, -14.419], [-5.345, -3.696, -14.441], [-2.657, -3.704, -14.441], [-8.009, -3.678, -14.423], [-1.331, -1.289, -14.436], [-6.684, -1.28, -14.428], [-8.012, -8.47, -14.412], [-5.335, -8.506, -14.416], [-10.69, -8.503, -14.414], [-2.695, -6.919, -12.246], [-5.323, -6.923, -12.252], [-8.018, -11.734, -12.278], [-9.332, -4.534, -12.242], [-6.698, -4.541, -12.245], [-10.71, -11.753, -12.254], [-5.317, -11.75, -12.261], [-2.661, -2.09, -12.263], [-5.362, -2.084, -12.252], [-6.664, -9.324, -12.24], [-9.365, -9.313, -12.242], [-4.01, -4.546, -12.226], [-4.005, -9.351, -12.153], [-8.019, -6.866, -12.125], [-8.014, -2.106, -12.141], [-4.009, -2.894, -10.43], [-8.023, -10.211, -10.409], [-6.373, -6.034, -10.046], [-9.668, -6.028, -10.044], [-5.346, -9.86, -9.983], [-10.685, -9.838, -9.978], [-1.363, -1.976, -9.961], [-6.659, -1.978, -9.953], [-10.142, -11.983, -8.569], [-5.895, -11.987, -8.565], [-10.062, -7.94, -8.474], [-5.968, -7.948, -8.483], [-6.147, -4.062, -8.488], [-1.872, -4.058, -8.486], [-4.01, -0.014, -7.218], [-4.008, -4.007, -7.171], [-8.013, -8.085, -7.114], [-4.01, -7.902, -7.025], [-8.017, 0.025, -7.015], [-8.016, -4.072, -6.944], [-8.014, -6.098, -5.628], [-8.015, -2.002, -5.64], [-4.008, -5.931, -5.635], [-4.008, -1.993, -5.738], [-8.015, -10.074, -5.702], [-4.008, -9.966, -5.656], [-6.011, -10.018, -4.25], [-6.011, -6.011, -4.25], [-10.018, -10.018, -4.25], [-2.004, -6.011, -4.25], [-2.004, -2.004, -4.25], [-6.011, -2.004, -4.25], [-6.011, -8.014, -2.834], [-6.011, -4.007, -2.834], [-10.018, -8.014, -2.834], [-2.004, -4.007, -2.834], [-2.004, 0.0, -2.834], [-6.011, 0.0, -2.834], [0.0, 0.0, -1.417], [-4.007, -8.014, -1.417], [-4.007, 0.0, -1.417], [-8.014, -8.014, -1.417], [-8.014, -4.007, -1.417], [-4.007, -4.007, -1.417], [-4.007, -10.018, 0.0], [-4.007, -6.011, 0.0], [-8.014, -10.018, 0.0], [-8.014, -6.011, 0.0], [-8.014, -2.004, 0.0], [-4.007, -2.004, 0.0], [-6.011, -2.004, 1.417], [-10.018, -10.018, 1.417], [-2.004, -2.004, 1.417], [-6.011, -10.018, 1.417], [-6.011, -6.011, 1.417], [-2.004, -6.011, 1.417], [-6.011, 0.0, 2.834], [-10.018, -8.014, 2.834], [-2.004, 0.0, 2.834], [-6.011, -8.014, 2.834], [-6.011, -4.007, 2.834], [-2.004, -4.007, 2.834], [-4.007, -4.007, 4.25], [-4.007, 0.0, 4.25], [-8.014, -4.007, 4.25], [0.0, 0.0, 4.25], [-4.007, -8.014, 4.25], [-8.014, -8.014, 4.25], [-3.988, -2.018, 5.686], [-8.014, -9.995, 5.666], [-8.014, -2.026, 5.666], [-3.988, -10.003, 5.686], [-4.076, -6.01, 5.617], [-8.064, -6.01, 5.656], [-2.098, -6.005, 7.009], [-6.05, -6.008, 7.051], [-6.026, -9.978, 7.08], [-6.026, -2.043, 7.079], [-1.98, -2.031, 7.128], [-9.995, -9.98, 7.126], [-5.73, -0.042, 8.437], [-5.734, -11.972, 8.444], [-6.076, -7.956, 8.532], [-6.08, -4.061, 8.534], [-10.137, -7.896, 8.544], [-2.12, -4.114, 8.543], [-8.054, -4.714, 9.964], [-8.049, -7.296, 9.961], [-4.162, -7.55, 10.054], [-4.163, -4.453, 10.05], [-3.431, -0.488, 10.064], [-11.423, -11.536, 10.069], [-8.432, -9.951, 10.426], [-8.428, -2.048, 10.425], [-4.439, -5.999, 12.133], [-7.144, -6.01, 12.149], [-9.828, -10.806, 12.23], [-1.804, -1.199, 12.236], [-7.098, -10.816, 12.25], [-7.091, -1.194, 12.251], [-9.799, -6.004, 12.262], [-4.46, -1.244, 12.252], [-4.459, -10.779, 12.256], [-5.765, -3.614, 12.278], [-5.76, -8.413, 12.267], [-8.465, -3.62, 12.275], [-8.456, -8.389, 12.287], [-3.128, -3.615, 12.289], [-3.137, -8.405, 12.291], [-5.802, -6.804, 14.4], [-11.14, -11.641, 14.441], [-5.795, -11.641, 14.437], [-8.477, -6.827, 14.443], [-7.126, -4.435, 14.445], [-3.128, -6.821, 14.438], [-8.474, -11.656, 14.452], [-1.778, -4.434, 14.466], [-3.124, -2.019, 14.466], [-5.802, -2.016, 14.453], [-4.457, -4.444, 14.455], [-7.123, -9.234, 14.471], [-9.804, -9.232, 14.479], [-4.462, -9.232, 14.479], [-8.48, -2.013, 14.503], [-4.465, -2.852, 16.677], [-7.13, -2.849, 16.667], [-5.795, -5.264, 16.656], [-1.795, -2.856, 16.675], [-8.465, -5.246, 16.686], [-7.135, -7.654, 16.643], [-3.127, -5.253, 16.67], [-9.801, -7.65, 16.673], [-8.464, -10.07, 16.664], [-4.454, -7.646, 16.65], [-11.141, -10.059, 16.67], [-5.8, -0.451, 16.665], [-5.792, -10.058, 16.669], [-0.453, -0.447, 16.691], [-3.119, -0.452, 16.662], [-5.808, -3.675, 18.863], [-8.474, -3.658, 18.903], [-7.137, -6.078, 18.886], [-3.136, -3.664, 18.906], [-9.812, -6.064, 18.901], [-8.475, -8.474, 18.877], [-4.472, -6.08, 18.889], [-3.136, -8.47, 18.882], [-9.812, -10.89, 18.876], [-5.809, -8.463, 18.861], [-4.473, -10.868, 18.9], [-7.144, -1.273, 18.893], [-7.139, -10.878, 18.894], [-1.805, -1.259, 18.898], [-4.475, -1.265, 18.889]]}}, {"contact_face": "(110)", "contact_strains_percent": [4.2, -1.7], "area_angstrom2": 64.2, "formula": "Ir59Se36Zn36", "electron_barrier_eV": 1.79, "hole_barrier_eV": 0.5, "interface_energy_J_per_m2": 1.81, "rough_electron_barriers_at_the_semiconductors_upper_and_lower_faces_from_the_field_in_its_middle_eV": [0.98, 2.6], "k_mesh": [4, 4, 1], "largest_force_eV_per_angstrom": 0.04, "relaxation_settled": true, "thickest_mixed_layer_angstrom": 0.2, "contact_atoms": 59, "contact_atoms_over_3.6_angstrom_from_the_semiconductors": 36, "structure_from_the_learned_potential": {"lattice_angstrom": [[8.015, 0.0, 0.0], [0.0, 8.015, 0.0], [-2.085, 1.998, 39.131]], "species": ["Ir", "Ir", "Ir", "Ir", "Ir", "Ir", "Ir", "Ir", "Ir", "Ir", "Ir", "Ir", "Ir", "Ir", "Ir", "Ir", "Ir", "Ir", "Ir", "Zn", "Zn", "Zn", "Zn", "Se", "Se", "Se", "Se", "Zn", "Zn", "Se", "Se", "Se", "Se", "Zn", "Zn", "Zn", "Zn", "Se", "Se", "Se", "Se", "Zn", "Zn", "Zn", "Zn", "Se", "Se", "Se", "Se", "Zn", "Zn", "Zn", "Zn", "Se", "Se", "Se", "Se", "Zn", "Zn", "Zn", "Zn", "Se", "Se", "Se", "Se", "Zn", "Zn", "Zn", "Zn", "Se", "Se", "Se", "Se", "Zn", "Zn", "Zn", "Zn", "Se", "Se", "Se", "Se", "Zn", "Zn", "Zn", "Zn", "Se", "Se", "Se", "Se", "Ir", "Ir", "Ir", "Ir", "Zn", "Zn", "Ir", "Ir", "Ir", "Ir", "Ir", "Ir", "Ir", "Ir", "Ir", "Ir", "Ir", "Ir", "Ir", "Ir", "Ir", "Ir", "Ir", "Ir", "Ir", "Ir", "Ir", "Ir", "Ir", "Ir", "Ir", "Ir", "Ir", "Ir", "Ir", "Ir", "Ir", "Ir", "Ir", "Ir", "Ir", "Ir"], "cartesian_positions_angstrom": [[6.007, 1.998, -16.866], [2.018, 1.998, -16.867], [2.004, 4.672, -16.795], [6.019, 7.34, -16.796], [2.005, 7.34, -16.796], [6.019, 4.672, -16.795], [4.014, 6.006, -15.528], [8.02, 0.653, -15.469], [8.02, 3.347, -15.47], [4.012, 0.666, -15.472], [4.012, 3.332, -15.472], [8.02, 6.007, -15.444], [6.009, 2.001, -14.254], [2.017, 2.001, -14.254], [6.035, 7.388, -14.105], [1.989, 7.387, -14.105], [1.995, 4.628, -14.106], [6.034, 4.628, -14.105], [4.015, 6.007, -12.9], [8.02, 0.547, -12.868], [8.023, 3.448, -12.871], [4.015, 3.424, -12.817], [4.011, 0.571, -12.812], [1.754, 6.009, -12.093], [6.273, 6.009, -12.09], [0.003, 2.0, -11.005], [4.012, 2.0, -10.95], [1.997, 2.004, -9.394], [6.022, 2.004, -9.393], [6.021, 7.845, -8.493], [2.001, 7.845, -8.493], [1.998, 4.178, -8.497], [6.019, 4.179, -8.497], [4.008, 4.021, -7.121], [4.01, -0.014, -7.117], [0.001, 4.02, -7.11], [0.003, -0.014, -7.107], [4.007, 6.009, -5.627], [4.007, 2.003, -5.657], [-0.0, 6.009, -5.621], [-0.0, 2.002, -5.652], [6.011, 2.004, -4.25], [6.011, 6.011, -4.25], [2.004, 2.004, -4.25], [2.004, 6.011, -4.25], [6.011, 4.007, -2.834], [6.011, 8.014, -2.834], [2.004, 4.007, -2.834], [2.004, 8.014, -2.834], [0.0, 8.014, -1.417], [0.0, 4.007, -1.417], [4.007, 8.014, -1.417], [4.007, 4.007, -1.417], [0.0, 2.004, 0.0], [0.0, 6.011, 0.0], [4.007, 2.004, 0.0], [4.007, 6.011, 0.0], [2.004, 6.011, 1.417], [2.004, 2.004, 1.417], [6.011, 6.011, 1.417], [6.011, 2.004, 1.417], [2.004, 8.014, 2.834], [2.004, 4.007, 2.834], [6.011, 8.014, 2.834], [6.011, 4.007, 2.834], [4.007, 4.007, 4.25], [4.007, 8.014, 4.25], [0.0, 4.007, 4.25], [0.0, 0.0, 4.25], [3.993, 6.014, 5.684], [3.994, 2.0, 5.684], [-0.009, 6.022, 5.671], [-0.008, 1.991, 5.671], [1.981, 6.034, 7.079], [1.982, 1.978, 7.079], [5.996, 5.929, 7.098], [5.998, 2.085, 7.1], [2.084, 4.006, 8.478], [5.939, -0.001, 8.49], [6.305, 4.008, 8.519], [1.971, -0.002, 8.574], [4.228, 4.009, 9.599], [7.923, 8.013, 9.875], [3.996, 0.002, 9.978], [1.165, 4.002, 10.699], [3.982, 2.151, 11.272], [3.983, 5.863, 11.274], [7.866, 5.973, 11.333], [7.862, 2.036, 11.332], [1.949, 2.55, 12.814], [1.948, 5.446, 12.815], [5.925, 5.437, 12.862], [5.924, 2.559, 12.864], [1.944, 8.006, 12.99], [5.911, 8.005, 13.024], [3.93, 3.999, 14.1], [7.942, 3.999, 14.107], [7.947, 1.324, 14.296], [7.945, 6.669, 14.299], [3.93, 1.324, 14.309], [3.928, 6.669, 14.31], [5.936, 5.331, 15.544], [5.935, 2.662, 15.544], [1.93, 2.664, 15.543], [1.929, 5.329, 15.545], [1.932, 8.005, 15.592], [5.938, 8.005, 15.612], [7.938, 6.665, 16.931], [3.936, 6.665, 16.942], [7.937, 1.328, 16.93], [3.935, 1.328, 16.942], [7.938, 3.996, 16.857], [3.932, 3.996, 16.852], [5.938, 8.004, 18.302], [1.927, 8.004, 18.26], [5.935, 2.67, 18.267], [1.927, 2.667, 18.259], [5.935, 5.324, 18.266], [1.927, 5.326, 18.26], [3.927, 1.328, 19.602], [7.944, 1.328, 19.6], [3.933, 3.997, 19.589], [7.938, 3.997, 19.59], [3.927, 6.665, 19.603], [7.943, 6.666, 19.601], [1.928, 2.654, 20.943], [5.935, 2.654, 20.962], [1.928, 5.34, 20.942], [5.934, 5.34, 20.962], [1.928, 8.004, 20.944], [5.935, 8.004, 20.949]]}, "structure_relaxed_in_r2scan": {"lattice_angstrom": [[8.015, 0.0, 0.0], [0.0, 8.015, 0.0], [-2.087, 1.998, 39.064]], "species": ["Ir", "Ir", "Ir", "Ir", "Ir", "Ir", "Ir", "Ir", "Ir", "Ir", "Ir", "Ir", "Ir", "Ir", "Ir", "Ir", "Ir", "Ir", "Ir", "Zn", "Zn", "Zn", "Zn", "Se", "Se", "Se", "Se", "Zn", "Zn", "Se", "Se", "Se", "Se", "Zn", "Zn", "Zn", "Zn", "Se", "Se", "Se", "Se", "Zn", "Zn", "Zn", "Zn", "Se", "Se", "Se", "Se", "Zn", "Zn", "Zn", "Zn", "Se", "Se", "Se", "Se", "Zn", "Zn", "Zn", "Zn", "Se", "Se", "Se", "Se", "Zn", "Zn", "Zn", "Zn", "Se", "Se", "Se", "Se", "Zn", "Zn", "Zn", "Zn", "Se", "Se", "Se", "Se", "Zn", "Zn", "Zn", "Zn", "Se", "Se", "Se", "Se", "Ir", "Ir", "Ir", "Ir", "Zn", "Zn", "Ir", "Ir", "Ir", "Ir", "Ir", "Ir", "Ir", "Ir", "Ir", "Ir", "Ir", "Ir", "Ir", "Ir", "Ir", "Ir", "Ir", "Ir", "Ir", "Ir", "Ir", "Ir", "Ir", "Ir", "Ir", "Ir", "Ir", "Ir", "Ir", "Ir", "Ir", "Ir", "Ir", "Ir", "Ir", "Ir"], "cartesian_positions_angstrom": [[6.007, 2.001, -16.838], [2.02, 2.001, -16.837], [2.003, 4.673, -16.779], [6.024, 7.342, -16.78], [2.003, 7.343, -16.779], [6.024, 4.674, -16.78], [4.014, 6.008, -15.511], [8.02, 0.663, -15.442], [8.02, 3.338, -15.442], [4.014, 0.679, -15.459], [4.014, 3.322, -15.46], [8.02, 6.008, -15.437], [6.005, 2.001, -14.207], [2.022, 2.001, -14.207], [6.02, 7.356, -14.1], [2.007, 7.354, -14.101], [2.007, 4.661, -14.102], [6.02, 4.66, -14.101], [4.013, 6.008, -12.892], [8.022, 0.537, -12.837], [8.022, 3.464, -12.837], [4.013, 3.415, -12.783], [4.013, 0.586, -12.783], [1.763, 6.008, -12.028], [6.262, 6.008, -12.028], [0.002, 2.001, -10.967], [4.008, 2.001, -10.897], [1.991, 2.003, -9.361], [6.025, 2.003, -9.361], [6.018, 7.831, -8.486], [1.998, 7.83, -8.486], [1.998, 4.191, -8.489], [6.018, 4.191, -8.489], [4.008, 4.023, -7.114], [4.008, -0.016, -7.112], [0.001, 4.023, -7.104], [0.001, -0.016, -7.102], [4.007, 6.01, -5.626], [4.008, 2.004, -5.66], [0.0, 6.01, -5.62], [0.0, 2.004, -5.654], [6.011, 2.004, -4.25], [6.011, 6.011, -4.25], [2.004, 2.004, -4.25], [2.004, 6.011, -4.25], [6.011, 4.007, -2.834], [6.011, 8.014, -2.834], [2.004, 4.007, -2.834], [2.004, 8.014, -2.834], [0.0, 8.014, -1.417], [0.0, 4.007, -1.417], [4.007, 8.014, -1.417], [4.007, 4.007, -1.417], [0.0, 2.004, 0.0], [0.0, 6.011, 0.0], [4.007, 2.004, 0.0], [4.007, 6.011, 0.0], [2.004, 6.011, 1.417], [2.004, 2.004, 1.417], [6.011, 6.011, 1.417], [6.011, 2.004, 1.417], [2.004, 8.014, 2.834], [2.004, 4.007, 2.834], [6.011, 8.014, 2.834], [6.011, 4.007, 2.834], [4.007, 4.007, 4.25], [4.007, 8.014, 4.25], [0.0, 4.007, 4.25], [0.0, 0.0, 4.25], [4.004, 6.015, 5.7], [4.004, 1.998, 5.7], [-0.007, 6.022, 5.685], [-0.007, 1.991, 5.685], [1.986, 6.048, 7.081], [1.987, 1.962, 7.081], [6.004, 5.927, 7.115], [6.005, 2.084, 7.115], [2.083, 4.005, 8.483], [5.952, -0.003, 8.531], [6.314, 4.005, 8.548], [1.974, -0.003, 8.603], [4.23, 4.003, 9.606], [7.935, 8.009, 9.912], [3.998, -0.004, 10.001], [1.209, 4.001, 10.708], [3.969, 2.146, 11.294], [3.969, 5.859, 11.295], [7.871, 5.965, 11.359], [7.871, 2.038, 11.358], [1.936, 2.544, 12.814], [1.936, 5.457, 12.814], [5.919, 5.428, 12.857], [5.919, 2.572, 12.857], [1.944, 8.008, 12.962], [5.906, 8.007, 12.994], [3.927, 4.0, 14.09], [7.934, 4.0, 14.103], [7.934, 1.332, 14.282], [7.934, 6.668, 14.283], [3.93, 1.334, 14.296], [3.93, 6.666, 14.297], [5.934, 5.327, 15.53], [5.934, 2.672, 15.53], [1.926, 2.671, 15.527], [1.926, 5.328, 15.527], [1.927, 8.007, 15.555], [5.933, 8.007, 15.574], [7.938, 6.666, 16.903], [3.93, 6.669, 16.916], [7.938, 1.332, 16.903], [3.93, 1.33, 16.916], [7.939, 3.999, 16.84], [3.927, 3.999, 16.83], [5.934, 8.006, 18.246], [1.922, 8.006, 18.214], [5.935, 2.669, 18.235], [1.925, 2.666, 18.231], [5.935, 5.329, 18.234], [1.925, 5.332, 18.231], [3.928, 1.331, 19.574], [7.938, 1.33, 19.572], [3.935, 3.999, 19.557], [7.933, 3.999, 19.561], [3.928, 6.667, 19.574], [7.938, 6.668, 19.572], [1.927, 2.662, 20.919], [5.934, 2.662, 20.933], [1.927, 5.336, 20.919], [5.934, 5.336, 20.933], [1.925, 8.006, 20.894], [5.934, 8.006, 20.92]]}}, {"contact_face": "(100)", "contact_strains_percent": [-1.7, -1.7], "area_angstrom2": 64.2, "formula": "Ir55Se36Zn34", "electron_barrier_eV": 1.6, "hole_barrier_eV": 0.69, "interface_energy_J_per_m2": 1.98, "k_mesh": [4, 4, 1], "largest_force_eV_per_angstrom": 0.09, "relaxation_settled": true, "thickest_mixed_layer_angstrom": 0.0, "contact_atoms": 55, "contact_atoms_over_3.6_angstrom_from_the_semiconductors": 31, "structure_from_the_learned_potential": {"lattice_angstrom": [[8.015, 0.0, 0.0], [0.0, 8.015, 0.0], [-1.372, 2.664, 37.107]], "species": ["Ir", "Ir", "Ir", "Ir", "Ir", "Ir", "Ir", "Ir", "Ir", "Ir", "Ir", "Ir", "Ir", "Ir", "Zn", "Zn", "Se", "Se", "Se", "Se", "Zn", "Zn", "Zn", "Se", "Se", "Se", "Se", "Zn", "Zn", "Zn", "Zn", "Se", "Se", "Se", "Se", "Zn", "Zn", "Zn", "Zn", "Se", "Se", "Se", "Se", "Zn", "Zn", "Zn", "Zn", "Se", "Se", "Se", "Se", "Zn", "Zn", "Zn", "Zn", "Se", "Se", "Se", "Se", "Zn", "Zn", "Zn", "Zn", "Se", "Se", "Se", "Se", "Zn", "Zn", "Zn", "Zn", "Se", "Se", "Se", "Se", "Zn", "Zn", "Zn", "Se", "Se", "Se", "Se", "Zn", "Zn", "Ir", "Ir", "Ir", "Ir", "Ir", "Ir", "Ir", "Ir", "Ir", "Ir", "Ir", "Ir", "Ir", "Ir", "Ir", "Ir", "Ir", "Ir", "Ir", "Ir", "Ir", "Ir", "Ir", "Ir", "Ir", "Ir", "Ir", "Ir", "Ir", "Ir", "Ir", "Ir", "Ir", "Ir", "Ir", "Ir", "Ir", "Ir", "Ir", "Ir", "Ir"], "cartesian_positions_angstrom": [[6.018, 4.028, -14.677], [3.334, 4.025, -14.663], [0.636, 1.385, -14.662], [3.382, 1.388, -14.655], [0.682, 4.026, -14.666], [0.631, 6.655, -14.658], [3.386, 6.654, -14.655], [6.018, 6.675, -14.616], [6.016, 1.373, -14.606], [2.009, 8.016, -12.926], [7.359, 0.022, -12.802], [4.675, 0.022, -12.807], [2.007, 5.353, -12.776], [2.009, 2.664, -12.778], [4.659, 4.012, -12.483], [7.374, 4.017, -12.481], [4.037, 1.948, -11.286], [7.993, 1.952, -11.287], [7.904, 6.115, -11.244], [4.128, 6.113, -11.246], [2.009, 6.037, -9.878], [2.007, 1.988, -9.824], [6.009, 6.01, -9.323], [6.011, 0.188, -8.551], [6.012, 3.81, -8.559], [2.006, 4.026, -8.493], [2.006, 8.004, -8.444], [4.088, 4.004, -7.097], [7.939, 4.005, -7.098], [4.092, 8.018, -7.085], [7.932, 8.019, -7.087], [4.008, 6.007, -5.666], [4.001, 2.007, -5.655], [-0.001, 6.008, -5.667], [0.006, 2.007, -5.655], [6.011, 2.004, -4.25], [6.011, 6.011, -4.25], [2.004, 2.004, -4.25], [2.004, 6.011, -4.25], [6.011, 4.007, -2.834], [6.011, 8.014, -2.834], [2.004, 4.007, -2.834], [2.004, 8.014, -2.834], [0.0, 8.014, -1.417], [0.0, 4.007, -1.417], [4.007, 8.014, -1.417], [4.007, 4.007, -1.417], [0.0, 2.004, 0.0], [0.0, 6.011, 0.0], [4.007, 2.004, 0.0], [4.007, 6.011, 0.0], [2.004, 6.011, 1.417], [2.004, 2.004, 1.417], [6.011, 6.011, 1.417], [6.011, 2.004, 1.417], [2.004, 8.014, 2.834], [2.004, 4.007, 2.834], [6.011, 8.014, 2.834], [6.011, 4.007, 2.834], [4.007, 4.007, 4.25], [4.007, 8.014, 4.25], [0.0, 4.007, 4.25], [0.0, 0.0, 4.25], [4.001, 6.017, 5.657], [4.002, 1.997, 5.657], [0.002, 6.01, 5.666], [0.004, 2.003, 5.665], [6.01, 2.086, 7.085], [6.007, 5.93, 7.085], [2.005, 2.083, 7.099], [2.004, 5.932, 7.099], [6.025, -0.0, 8.447], [1.981, -0.0, 8.495], [5.82, 4.007, 8.548], [2.197, 4.007, 8.562], [-0.002, 4.015, 9.331], [4.023, 0.004, 9.817], [7.989, -0.0, 9.889], [7.902, 5.884, 11.246], [7.904, 2.122, 11.252], [4.055, 2.022, 11.288], [4.058, 5.995, 11.288], [1.991, 5.365, 12.485], [1.993, 2.653, 12.489], [3.335, 0.002, 12.786], [0.644, 0.007, 12.782], [5.98, 5.35, 12.812], [5.98, 2.667, 12.811], [5.995, 0.002, 12.928], [4.624, 4.01, 14.611], [7.336, 4.009, 14.626], [7.359, 6.642, 14.658], [7.357, 1.378, 14.666], [1.973, 6.693, 14.665], [4.611, 6.644, 14.661], [1.973, 1.331, 14.672], [4.613, 1.374, 14.669], [1.97, 4.01, 14.682], [0.648, 5.337, 16.603], [0.647, 2.682, 16.602], [0.635, 0.009, 16.617], [5.986, 5.33, 16.577], [5.985, 2.688, 16.586], [5.986, 0.011, 16.602], [3.293, 5.338, 16.584], [3.295, 2.68, 16.589], [3.303, 0.009, 16.606], [7.314, 4.011, 18.607], [7.307, 1.351, 18.556], [7.307, 6.678, 18.498], [4.641, 4.015, 18.556], [4.646, 1.342, 18.506], [4.648, 6.675, 18.487], [1.98, 4.01, 18.626], [1.979, 1.352, 18.616], [1.978, 6.68, 18.556], [5.968, 2.674, 20.525], [5.973, -0.001, 20.509], [5.975, 5.366, 20.52], [3.328, 2.674, 20.534], [3.319, -0.002, 20.51], [3.317, 5.367, 20.527], [0.63, 2.675, 20.511], [0.631, 0.012, 20.496], [0.631, 5.358, 20.505]]}, "structure_relaxed_in_r2scan": {"lattice_angstrom": [[8.015, 0.0, 0.0], [0.0, 8.015, 0.0], [-1.375, 2.645, 37.156]], "species": ["Ir", "Ir", "Ir", "Ir", "Ir", "Ir", "Ir", "Ir", "Ir", "Ir", "Ir", "Ir", "Ir", "Ir", "Zn", "Zn", "Se", "Se", "Se", "Se", "Zn", "Zn", "Zn", "Se", "Se", "Se", "Se", "Zn", "Zn", "Zn", "Zn", "Se", "Se", "Se", "Se", "Zn", "Zn", "Zn", "Zn", "Se", "Se", "Se", "Se", "Zn", "Zn", "Zn", "Zn", "Se", "Se", "Se", "Se", "Zn", "Zn", "Zn", "Zn", "Se", "Se", "Se", "Se", "Zn", "Zn", "Zn", "Zn", "Se", "Se", "Se", "Se", "Zn", "Zn", "Zn", "Zn", "Se", "Se", "Se", "Se", "Zn", "Zn", "Zn", "Se", "Se", "Se", "Se", "Zn", "Zn", "Ir", "Ir", "Ir", "Ir", "Ir", "Ir", "Ir", "Ir", "Ir", "Ir", "Ir", "Ir", "Ir", "Ir", "Ir", "Ir", "Ir", "Ir", "Ir", "Ir", "Ir", "Ir", "Ir", "Ir", "Ir", "Ir", "Ir", "Ir", "Ir", "Ir", "Ir", "Ir", "Ir", "Ir", "Ir", "Ir", "Ir", "Ir", "Ir", "Ir", "Ir"], "cartesian_positions_angstrom": [[6.014, 4.039, -14.675], [3.331, 4.044, -14.682], [0.653, 1.375, -14.69], [3.358, 1.376, -14.687], [0.681, 4.042, -14.699], [0.66, 6.701, -14.695], [3.354, 6.698, -14.682], [6.013, 6.707, -14.667], [6.017, 1.365, -14.644], [2.009, 8.042, -12.929], [7.371, 0.03, -12.801], [4.657, 0.032, -12.803], [2.007, 5.392, -12.774], [2.018, 2.672, -12.796], [4.638, 4.008, -12.481], [7.403, 4.007, -12.483], [3.991, 1.925, -11.303], [8.05, 1.924, -11.303], [7.908, 6.115, -11.267], [4.109, 6.117, -11.271], [2.003, 6.019, -9.884], [2.011, 1.963, -9.753], [6.019, 6.018, -9.267], [6.012, 0.212, -8.562], [6.012, 3.799, -8.59], [2.006, 4.021, -8.484], [2.006, 7.969, -8.423], [4.096, 3.998, -7.094], [7.929, 3.996, -7.094], [4.104, 8.012, -7.073], [7.92, 8.013, -7.074], [4.014, 6.0, -5.671], [4.004, 2.005, -5.66], [-0.006, 6.0, -5.672], [0.004, 2.005, -5.66], [6.011, 2.004, -4.25], [6.011, 6.011, -4.25], [2.004, 2.004, -4.25], [2.004, 6.011, -4.25], [6.011, 4.007, -2.834], [6.011, 8.014, -2.834], [2.004, 4.007, -2.834], [2.004, 8.014, -2.834], [0.0, 8.014, -1.417], [0.0, 4.007, -1.417], [4.007, 8.014, -1.417], [4.007, 4.007, -1.417], [0.0, 2.004, 0.0], [0.0, 6.011, 0.0], [4.007, 2.004, 0.0], [4.007, 6.011, 0.0], [2.004, 6.011, 1.417], [2.004, 2.004, 1.417], [6.011, 6.011, 1.417], [6.011, 2.004, 1.417], [2.004, 8.014, 2.834], [2.004, 4.007, 2.834], [6.011, 8.014, 2.834], [6.011, 4.007, 2.834], [4.007, 4.007, 4.25], [4.007, 8.014, 4.25], [0.0, 4.007, 4.25], [0.0, 0.0, 4.25], [4.005, 6.015, 5.659], [4.005, 2.001, 5.659], [0.011, 6.005, 5.67], [0.011, 2.01, 5.67], [6.012, 2.102, 7.071], [6.013, 5.916, 7.071], [2.014, 2.092, 7.093], [2.013, 5.924, 7.092], [6.058, 0.001, 8.418], [1.988, 0.001, 8.48], [5.797, 4.009, 8.559], [2.21, 4.009, 8.589], [-0.009, 4.004, 9.264], [4.048, -0.001, 9.744], [8.006, 0.007, 9.883], [7.904, 5.913, 11.264], [7.908, 2.118, 11.262], [4.085, 1.974, 11.296], [4.082, 6.036, 11.296], [1.999, 5.389, 12.473], [2.003, 2.624, 12.475], [3.334, -0.006, 12.788], [0.613, 0.005, 12.765], [5.974, 5.369, 12.795], [5.977, 2.656, 12.794], [5.978, 0.003, 12.921], [4.641, 4.01, 14.636], [7.313, 4.013, 14.66], [7.322, 6.672, 14.673], [7.32, 1.352, 14.688], [1.962, 6.696, 14.674], [4.629, 6.668, 14.678], [1.964, 1.331, 14.691], [4.63, 1.36, 14.682], [1.967, 4.013, 14.667], [0.636, 5.342, 16.603], [0.639, 2.683, 16.6], [0.628, 0.004, 16.63], [5.974, 5.332, 16.61], [5.975, 2.69, 16.608], [5.976, 0.009, 16.64], [3.292, 5.34, 16.594], [3.297, 2.68, 16.59], [3.292, 0.006, 16.631], [7.31, 4.012, 18.601], [7.303, 1.348, 18.574], [7.3, 6.68, 18.546], [4.634, 4.017, 18.574], [4.639, 1.34, 18.548], [4.641, 6.681, 18.542], [1.97, 4.01, 18.606], [1.971, 1.351, 18.603], [1.971, 6.68, 18.574], [5.96, 2.676, 20.54], [5.968, -0.002, 20.548], [5.972, 5.354, 20.558], [3.32, 2.677, 20.539], [3.309, 0.0, 20.545], [3.312, 5.358, 20.555], [0.627, 2.675, 20.508], [0.633, 0.009, 20.518], [0.631, 5.359, 20.517]]}}, {"contact_face": "(111)", "contact_strains_percent": [4.2, 0.3], "area_angstrom2": 80.3, "formula": "Ir72Se39Zn39", "electron_barrier_eV": 1.6, "hole_barrier_eV": 0.69, "interface_energy_J_per_m2": 1.88, "rough_electron_barriers_at_the_semiconductors_upper_and_lower_faces_from_the_field_in_its_middle_eV": [1.43, 1.78], "k_mesh": [6, 2, 1], "largest_force_eV_per_angstrom": 0.118, "relaxation_settled": true, "thickest_mixed_layer_angstrom": 0.0, "contact_atoms": 72, "contact_atoms_over_3.6_angstrom_from_the_semiconductors": 48, "structure_from_the_learned_potential": {"lattice_angstrom": [[4.007, 4.007, 0.0], [-12.022, 8.015, 0.0], [-0.896, 0.931, 35.418]], "species": ["Ir", "Ir", "Ir", "Ir", "Ir", "Ir", "Ir", "Ir", "Ir", "Ir", "Ir", "Ir", "Ir", "Ir", "Ir", "Ir", "Ir", "Ir", "Ir", "Ir", "Ir", "Ir", "Ir", "Ir", "Se", "Se", "Zn", "Zn", "Zn", "Zn", "Se", "Se", "Se", "Se", "Se", "Zn", "Zn", "Zn", "Zn", "Zn", "Se", "Se", "Se", "Se", "Se", "Zn", "Zn", "Zn", "Zn", "Zn", "Se", "Se", "Se", "Se", "Se", "Zn", "Zn", "Zn", "Zn", "Zn", "Se", "Se", "Se", "Se", "Se", "Zn", "Zn", "Zn", "Zn", "Zn", "Se", "Se", "Se", "Se", "Se", "Zn", "Zn", "Zn", "Zn", "Zn", "Se", "Se", "Se", "Se", "Se", "Zn", "Zn", "Zn", "Zn", "Zn", "Se", "Se", "Se", "Se", "Se", "Zn", "Zn", "Zn", "Zn", "Zn", "Se", "Se", "Ir", "Ir", "Ir", "Ir", "Ir", "Ir", "Ir", "Ir", "Ir", "Ir", "Ir", "Ir", "Ir", "Ir", "Ir", "Ir", "Ir", "Ir", "Ir", "Ir", "Ir", "Ir", "Ir", "Ir", "Ir", "Ir", "Ir", "Ir", "Ir", "Ir", "Ir", "Ir", "Ir", "Ir", "Ir", "Ir", "Ir", "Ir", "Ir", "Ir", "Ir", "Ir", "Ir", "Ir", "Ir", "Ir", "Ir", "Ir"], "cartesian_positions_angstrom": [[-7.899, 5.884, -14.385], [2.791, 3.242, -14.359], [-8.555, 8.576, -14.375], [-0.557, 6.569, -14.343], [-6.56, 10.583, -14.368], [0.124, 3.871, -14.339], [-5.224, 5.232, -14.341], [-5.88, 7.877, -14.363], [-2.551, 4.571, -14.326], [-1.864, 1.892, -14.311], [-3.219, 7.218, -14.33], [0.791, 1.245, -14.353], [-9.041, 7.052, -12.219], [-7.001, 9.019, -12.207], [-1.0, 5.029, -12.184], [-3.015, 3.022, -12.176], [1.633, 4.373, -12.163], [-4.371, 8.306, -12.173], [-1.622, 7.67, -12.154], [-6.339, 6.367, -12.166], [-7.662, 11.735, -12.171], [-9.669, 9.703, -12.163], [-0.282, 2.359, -12.092], [-3.697, 5.679, -12.078], [-8.02, 5.892, -10.41], [-8.01, 10.162, -10.364], [-1.857, 1.992, -10.031], [-2.143, 6.017, -10.003], [-5.19, 6.005, -9.883], [1.19, 2.006, -9.88], [-2.003, 3.999, -8.552], [1.902, 4.06, -8.533], [-5.91, 3.96, -8.532], [-5.9, 7.936, -8.498], [-10.125, 8.096, -8.495], [-8.009, 8.015, -7.191], [-3.981, 8.029, -7.074], [3.979, 3.994, -7.075], [-0.045, 4.041, -7.068], [-3.963, 3.971, -7.068], [-0.024, 2.02, -5.667], [-8.008, 6.032, -5.678], [-8.021, 9.998, -5.678], [-0.001, 6.01, -5.638], [-3.983, 5.993, -5.667], [-6.011, 10.018, -4.25], [-2.004, 6.011, -4.25], [-6.011, 6.011, -4.25], [2.004, 2.004, -4.25], [-2.004, 2.004, -4.25], [-10.018, 8.014, -2.834], [-2.004, 8.014, -2.834], [-6.011, 8.014, -2.834], [2.004, 4.007, -2.834], [-2.004, 4.007, -2.834], [-4.007, 8.014, -1.417], [0.0, 4.007, -1.417], [-4.007, 4.007, -1.417], [-8.014, 8.014, -1.417], [0.0, 0.0, -1.417], [-8.014, 6.011, 0.0], [0.0, 6.011, 0.0], [-4.007, 6.011, 0.0], [-8.014, 10.018, 0.0], [0.0, 2.004, 0.0], [-2.004, 6.011, 1.417], [2.004, 2.004, 1.417], [-2.004, 2.004, 1.417], [-6.011, 6.011, 1.417], [-6.011, 10.018, 1.417], [-2.004, 8.014, 2.834], [2.004, 4.007, 2.834], [-2.004, 4.007, 2.834], [-6.011, 8.014, 2.834], [-10.018, 8.014, 2.834], [0.0, 4.007, 4.25], [-8.014, 8.014, 4.25], [0.0, 0.0, 4.25], [-4.007, 4.007, 4.25], [-4.007, 8.014, 4.25], [0.001, 6.038, 5.684], [-8.066, 10.004, 5.682], [0.006, 2.018, 5.687], [-3.982, 6.009, 5.637], [-7.985, 5.988, 5.668], [-5.955, 5.969, 7.038], [-6.026, 10.088, 6.992], [-2.017, 5.988, 7.069], [-1.984, 2.042, 7.128], [1.972, 2.121, 7.21], [-10.108, 7.955, 8.438], [-5.899, 7.92, 8.524], [1.922, 4.152, 8.579], [-5.977, 4.003, 8.562], [-2.036, 4.113, 8.609], [-0.004, 4.844, 10.001], [-3.963, 3.85, 10.124], [-3.984, 8.105, 10.114], [-8.825, 7.044, 10.219], [-6.065, 6.157, 10.254], [-7.904, 9.954, 10.483], [-0.09, 2.006, 10.541], [-7.681, 5.695, 12.161], [-0.296, 6.32, 12.194], [-6.304, 10.354, 12.29], [-4.925, 5.007, 12.282], [0.389, 3.686, 12.289], [-2.303, 4.388, 12.298], [-1.676, 1.638, 12.31], [-8.296, 8.377, 12.322], [-2.946, 6.994, 12.312], [-8.982, 11.027, 12.339], [-5.582, 7.686, 12.325], [-10.956, 8.998, 12.358], [-8.752, 6.793, 14.476], [-1.4, 7.472, 14.446], [-2.763, 2.787, 14.463], [1.901, 4.135, 14.49], [-6.113, 6.126, 14.45], [-0.741, 4.796, 14.472], [-4.06, 8.163, 14.466], [-7.42, 11.47, 14.502], [-9.422, 9.47, 14.51], [-3.406, 5.455, 14.488], [-6.738, 8.788, 14.513], [-0.09, 2.118, 14.518], [-6.545, 4.589, 16.641], [-3.884, 3.921, 16.663], [-4.532, 6.576, 16.641], [-1.866, 5.93, 16.662], [0.782, 5.276, 16.674], [-0.534, 0.572, 16.666], [-9.88, 7.921, 16.654], [-1.212, 3.246, 16.659], [1.462, 2.579, 16.664], [-7.865, 9.922, 16.692], [-5.198, 9.245, 16.68], [-7.196, 7.254, 16.684], [-2.988, 7.031, 18.883], [-0.328, 6.388, 18.903], [-4.984, 5.036, 18.896], [-2.319, 4.363, 18.91], [0.354, 3.728, 18.865], [3.01, 3.052, 18.863], [-6.338, 10.384, 18.887], [-1.67, 1.707, 18.88], [1.014, 1.04, 18.898], [-8.336, 8.367, 18.884], [-5.639, 7.69, 18.875], [-7.666, 5.695, 18.892]]}, "structure_relaxed_in_r2scan": {"lattice_angstrom": [[4.007, 4.007, 0.0], [-12.022, 8.015, 0.0], [-0.911, 0.954, 35.371]], "species": ["Ir", "Ir", "Ir", "Ir", "Ir", "Ir", "Ir", "Ir", "Ir", "Ir", "Ir", "Ir", "Ir", "Ir", "Ir", "Ir", "Ir", "Ir", "Ir", "Ir", "Ir", "Ir", "Ir", "Ir", "Se", "Se", "Zn", "Zn", "Zn", "Zn", "Se", "Se", "Se", "Se", "Se", "Zn", "Zn", "Zn", "Zn", "Zn", "Se", "Se", "Se", "Se", "Se", "Zn", "Zn", "Zn", "Zn", "Zn", "Se", "Se", "Se", "Se", "Se", "Zn", "Zn", "Zn", "Zn", "Zn", "Se", "Se", "Se", "Se", "Se", "Zn", "Zn", "Zn", "Zn", "Zn", "Se", "Se", "Se", "Se", "Se", "Zn", "Zn", "Zn", "Zn", "Zn", "Se", "Se", "Se", "Se", "Se", "Zn", "Zn", "Zn", "Zn", "Zn", "Se", "Se", "Se", "Se", "Se", "Zn", "Zn", "Zn", "Zn", "Zn", "Se", "Se", "Ir", "Ir", "Ir", "Ir", "Ir", "Ir", "Ir", "Ir", "Ir", "Ir", "Ir", "Ir", "Ir", "Ir", "Ir", "Ir", "Ir", "Ir", "Ir", "Ir", "Ir", "Ir", "Ir", "Ir", "Ir", "Ir", "Ir", "Ir", "Ir", "Ir", "Ir", "Ir", "Ir", "Ir", "Ir", "Ir", "Ir", "Ir", "Ir", "Ir", "Ir", "Ir", "Ir", "Ir", "Ir", "Ir", "Ir", "Ir"], "cartesian_positions_angstrom": [[-7.889, 5.867, -14.395], [2.784, 3.248, -14.375], [-8.548, 8.567, -14.364], [-0.563, 6.563, -14.36], [-6.568, 10.58, -14.373], [0.128, 3.878, -14.337], [-5.217, 5.23, -14.345], [-5.87, 7.87, -14.327], [-2.541, 4.562, -14.32], [-1.867, 1.895, -14.301], [-3.208, 7.211, -14.324], [0.793, 1.247, -14.323], [-9.03, 7.023, -12.239], [-7.014, 9.038, -12.249], [-0.99, 5.03, -12.185], [-3.017, 3.005, -12.17], [1.625, 4.382, -12.166], [-4.351, 8.316, -12.184], [-1.603, 7.664, -12.177], [-6.357, 6.35, -12.162], [-7.699, 11.73, -12.198], [-9.667, 9.716, -12.169], [-0.282, 2.358, -12.075], [-3.715, 5.655, -12.072], [-8.031, 5.885, -10.385], [-7.997, 10.166, -10.37], [-1.864, 2.004, -10.015], [-2.147, 6.017, -10.016], [-5.187, 6.03, -9.864], [1.179, 2.006, -9.864], [-2.003, 4.01, -8.547], [1.911, 4.057, -8.529], [-5.922, 3.969, -8.538], [-5.897, 7.959, -8.497], [-10.129, 8.081, -8.503], [-8.013, 8.015, -7.182], [-3.987, 8.026, -7.053], [3.989, 3.997, -7.056], [-0.042, 4.044, -7.063], [-3.969, 3.972, -7.067], [-0.023, 2.025, -5.663], [-8.008, 6.034, -5.673], [-8.021, 9.997, -5.674], [-0.001, 6.013, -5.637], [-3.984, 5.989, -5.664], [-6.011, 10.018, -4.25], [-2.004, 6.011, -4.25], [-6.011, 6.011, -4.25], [2.004, 2.004, -4.25], [-2.004, 2.004, -4.25], [-10.018, 8.014, -2.834], [-2.004, 8.014, -2.834], [-6.011, 8.014, -2.834], [2.004, 4.007, -2.834], [-2.004, 4.007, -2.834], [-4.007, 8.014, -1.417], [0.0, 4.007, -1.417], [-4.007, 4.007, -1.417], [-8.014, 8.014, -1.417], [0.0, 0.0, -1.417], [-8.014, 6.011, 0.0], [0.0, 6.011, 0.0], [-4.007, 6.011, 0.0], [-8.014, 10.018, 0.0], [0.0, 2.004, 0.0], [-2.004, 6.011, 1.417], [2.004, 2.004, 1.417], [-2.004, 2.004, 1.417], [-6.011, 6.011, 1.417], [-6.011, 10.018, 1.417], [-2.004, 8.014, 2.834], [2.004, 4.007, 2.834], [-2.004, 4.007, 2.834], [-6.011, 8.014, 2.834], [-10.018, 8.014, 2.834], [0.0, 4.007, 4.25], [-8.014, 8.014, 4.25], [0.0, 0.0, 4.25], [-4.007, 4.007, 4.25], [-4.007, 8.014, 4.25], [0.003, 6.039, 5.682], [-8.066, 10.007, 5.68], [0.01, 2.017, 5.69], [-3.975, 6.009, 5.634], [-7.978, 5.99, 5.665], [-5.947, 5.979, 7.03], [-6.021, 10.107, 6.974], [-2.01, 5.977, 7.062], [-1.984, 2.04, 7.118], [1.976, 2.122, 7.205], [-10.109, 7.948, 8.459], [-5.888, 7.931, 8.517], [1.949, 4.154, 8.581], [-5.963, 4.009, 8.559], [-2.026, 4.11, 8.613], [0.021, 4.839, 9.986], [-3.957, 3.85, 10.138], [-3.965, 8.082, 10.108], [-8.832, 7.028, 10.223], [-6.07, 6.157, 10.238], [-7.904, 9.945, 10.491], [-0.091, 1.989, 10.521], [-7.668, 5.672, 12.172], [-0.302, 6.303, 12.198], [-6.311, 10.318, 12.306], [-4.916, 5.011, 12.29], [0.372, 3.663, 12.29], [-2.306, 4.39, 12.332], [-1.66, 1.645, 12.323], [-8.269, 8.369, 12.339], [-2.96, 6.975, 12.315], [-8.969, 11.006, 12.38], [-5.564, 7.669, 12.34], [-10.979, 9.008, 12.384], [-8.753, 6.782, 14.447], [-1.413, 7.476, 14.444], [-2.766, 2.789, 14.472], [1.89, 4.14, 14.467], [-6.114, 6.116, 14.45], [-0.747, 4.802, 14.474], [-4.051, 8.148, 14.472], [-7.429, 11.457, 14.505], [-9.426, 9.47, 14.51], [-3.403, 5.451, 14.521], [-6.724, 8.769, 14.524], [-0.103, 2.124, 14.537], [-6.543, 4.583, 16.653], [-3.888, 3.904, 16.669], [-4.522, 6.569, 16.659], [-1.852, 5.927, 16.669], [0.8, 5.262, 16.665], [-0.53, 0.564, 16.651], [-9.875, 7.911, 16.658], [-1.209, 3.237, 16.672], [1.468, 2.576, 16.655], [-7.864, 9.905, 16.685], [-5.192, 9.231, 16.67], [-7.184, 7.241, 16.68], [-3.009, 7.042, 18.845], [-0.344, 6.411, 18.853], [-4.993, 5.058, 18.855], [-2.328, 4.375, 18.872], [0.34, 3.753, 18.831], [2.993, 3.066, 18.831], [-6.355, 10.402, 18.857], [-1.691, 1.73, 18.851], [0.996, 1.055, 18.852], [-8.349, 8.381, 18.857], [-5.661, 7.721, 18.85], [-7.683, 5.714, 18.843]]}}], "notes_on_the_results": {"notes": ["the chemical potentials given are in the middle of the range that the two crystals allow; the search could add or remove atoms at those, as if from a reservoir, and the interface energy includes what that gained; had the two crystals been their only source, with pure elements left over, the same cells would give about 1.9 J/m², or less if those elements reacted in turn", "at hole barriers under 0.21 eV the Fermi level is inside r²SCAN's own valence band, whose holes may hold the barrier up", "the calculated gap is 0.2 to 0.4 eV narrower than the measured one"]}, "run_times": ["structure search with the learned potential PET-MAD, 7 runs (120 to 184 atoms): 456 to 733 s each on 16 vCPUs (AMD EPYC).", "r²SCAN relaxation in our DFT code, 4 runs (125 to 184 atoms): 174 to 693 s each on 16 vCPUs (AMD EPYC, Intel Xeon).", "r²SCAN single point in our DFT code (184 atoms): 761 s on 60 vCPUs (AMD EPYC).", "r²SCAN single point in our DFT code, 3 runs (125 to 150 atoms): 300 to 371 s each on 16 vCPUs (AMD EPYC)."]}